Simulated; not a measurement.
{"formula": "Ba4GaSn", "space_group": "P-1", "property": "Mössbauer parameters", "of": {"nucleus": "119Sn"}, "method": {"name": "r²SCAN", "program": "dft", "known_error": "In our tests its isomer shifts missed 27 measured ones by 0.12 mm/s on average, and its splittings were typically a quarter off, and too large for tin(II)."}, "notes": ["The parameters are for atoms at rest. Velocities are for the γ ray of 23.87 keV. The splitting has the sign of eQVzz, for the excited level's tabulated quadrupole moment Q of −132 mb (Stone, IAEA, INDC(NDS)-0833, 2021). A site's number counts its element's sites in the structure's order.", "The hyperfine field rests on the calculated magnetic order, leaves out its orbital and dipolar parts, and isn't given as a value. At Sb in Pd₂MnSb it was 15% too large (Phys. Rev. C 13, OSTI 7362589).", "The isomer shift is against CaSnO₃ or SnO₂, from the density at the nucleus by a straight line that is fitted to the measured shifts of 27 sites. How well it ranks similar crystals hasn't been tested.", "Spin–orbit coupling is left out, which can move the gradients at and beside Sn. In our tests it moved some heavy elements' by next to nothing, and Bi's in Bi₂Se₃ by over half.", "The gradients are those of the magnetic state, whose order, uneven filling of the orbitals or slight distortion can give a site a gradient or an asymmetry that the structure's symmetry forbids."], "caution": "The crystal's structure or ground state is in some doubt; see the notes after the results.", "structure": {"cell": {"a": 7.418, "b": 9.974, "c": 31.131, "alpha": 87.49, "beta": 88.73, "gamma": 70.74}, "sites": [["Ba", "2i", 0.1029, 0.0964, 0.3627], ["Ba", "2i", 0.1059, 0.095, 0.862], ["Ba", "2i", 0.1474, 0.4603, 0.6807], ["Ba", "2i", 0.1478, 0.456, 0.1797], ["Ba", "2i", 0.1652, 0.4441, 0.5534], ["Ba", "2i", 0.1717, 0.4453, 0.0517], ["Ba", "2i", 0.2323, 0.8081, 0.9768], ["Ba", "2i", 0.2355, 0.8054, 0.4777], ["Ba", "2i", 0.2647, 0.6916, 0.2719], ["Ba", "2i", 0.2667, 0.6943, 0.7732], ["Ba", "2i", 0.3309, 0.0536, 0.1976], ["Ba", "2i", 0.3318, 0.0571, 0.6971], ["Ba", "2i", 0.3517, 0.0421, 0.0696], ["Ba", "2i", 0.3528, 0.0415, 0.5696], ["Ba", "2i", 0.3937, 0.4054, 0.8878], ["Ba", "2i", 0.3974, 0.4023, 0.3871], ["Ga", "2i", 0.0735, 0.7525, 0.8754], ["Ga", "2i", 0.0762, 0.7513, 0.3748], ["Ga", "2i", 0.4236, 0.7474, 0.375], ["Ga", "2i", 0.4261, 0.7479, 0.8747], ["Sn", "2i", 0.201, 0.206, 0.9675], ["Sn", "2i", 0.2025, 0.2067, 0.4679], ["Sn", "2i", 0.297, 0.2944, 0.782], ["Sn", "2i", 0.298, 0.2921, 0.2824]], "relaxed_in": "r²SCAN", "starting_structure": "a calculated one from the Alexandria database"}, "values": {"sites": {"Sn1": {"isomer_shift_mm_per_s": 1.95, "quadrupole_splitting_mm_per_s": -0.82, "Vzz_1e21_V_per_m2": 9.45, "asymmetry": 0.55, "Vzz_axis": "at 70° to its shortest bond (to Ba)", "contact_hyperfine_field_T": null}, "Sn2": {"isomer_shift_mm_per_s": 1.95, "quadrupole_splitting_mm_per_s": -0.84, "Vzz_1e21_V_per_m2": 9.52, "asymmetry": 0.61, "Vzz_axis": "at 73° to its shortest bond (to Ba)", "contact_hyperfine_field_T": null}, "Sn3": {"isomer_shift_mm_per_s": 1.95, "quadrupole_splitting_mm_per_s": -0.81, "Vzz_1e21_V_per_m2": 9.32, "asymmetry": 0.57, "Vzz_axis": "at 72° to its shortest bond (to Ba)", "contact_hyperfine_field_T": null}, "Sn4": {"isomer_shift_mm_per_s": 1.95, "quadrupole_splitting_mm_per_s": -0.81, "Vzz_1e21_V_per_m2": 9.2, "asymmetry": 0.64, "Vzz_axis": "at 71° to its shortest bond (to Ba)", "contact_hyperfine_field_T": null}}, "mean_isomer_shift_mm_per_s": 1.95}, "ground_state": {"method": "r²SCAN", "program": "dft", "energy_above_hull_meV_per_atom": 54, "magnetic_order": "ferromagnetic"}, "notes_on_the_results": {"notes": ["At Sn1 the calculation gives a contact hyperfine field of +5.7 T, counted as positive along the crystal's net spin moment.", "At Sn2 the calculation gives a contact hyperfine field of +8.5 T, counted as positive along the crystal's net spin moment.", "At Sn3 the calculation gives a contact hyperfine field of +6.4 T, counted as positive along the crystal's net spin moment.", "At Sn4 the calculation gives a contact hyperfine field of +7.8 T, counted as positive along the crystal's net spin moment.", "The remaining notes are on the crystal's structure and ground state.", "The crystal's relaxation began in space group C2/c with 12 atoms in the primitive cell, and didn't keep that symmetry.", "DFT often gives a metal weak moments that the real one lacks, so this one's may not be real."]}, "run_times": {"this_property": ["r²SCAN single point with electric field gradients, 2 runs (48 atoms, spin-polarised): 9.8 min (56 k-points) and 41 min (32 k-points) on 32 vCPUs.", "r²SCAN single point with electric field gradients, with its SCF unconverged, 2 runs (48 atoms, 32 k-points, spin-polarised): 37 to 70 min each on 16 vCPUs (AMD EPYC).", "r²SCAN single point (48 atoms, 64 k-points, spin-polarised): 32 min on 32 vCPUs (AMD EPYC).", "Together these used 73 vCPU-hours."]}}